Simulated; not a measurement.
{"material": "amorphous Y₀.₇Hf₀.₃O₁.₆₅ on monolayer MoSe₂", "family": "amorphous insulators on monolayer channels", "design": {"channel": "MoSe2", "host": "Y", "guest": "Hf", "share": 0.3, "nitrogen": 0}, "what": "one periodic stack of amorphous Y₀.₇Hf₀.₃O₁.₆₅ and monolayer MoSe₂, with two interfaces", "formula": "Hf13Mo12Y30H8O75Se24", "method": "A stack is periodic, with one perfect trigonal prismatic sheet of 12 formula units between the two faces of a film of the insulator. The film was melted and quenched alone by the learned potential PET-MAD, with every mass set to 25 u, and four hydrogens on each face, which extra anions balance (two H₂O in an oxide). Restraints kept it within 21 Å, the anions apart, and each hydrogen on an anion near its face. That potential, with D3's dispersion, laid the sheet on the film and set the stack's height. Then r²SCAN+rVV10 relaxed its atoms for up to about eight steps at Γ, and r²SCAN at one other k-point lined up the sheet and the film's middle by the potentials at their atoms. The insulator's edges are medians over 6 cells of the glass alone, which PET-MAD quenched and r²SCAN relaxed. They are from PBE0 with 1/ε∞ of exact exchange, in one snapshot of PET-MAD's zero-point and 300 K vibrations. The sheet is cut from the 2H crystal, as r²SCAN+rVV10 relaxes that. Its edges are the free sheet's in HSE06, each moved as spin–orbit coupling moves r²SCAN's. The code is our DFT code, but for the crystal, the spin–orbit shifts and the glass's ε∞, which are VASP's.", "check_against_measurements": {"summary": "This method failed its check, against 20 barriers for holes by photoemission on MoS₂ and WS₂ of one or more layers. A change of insulator was 1.31 eV off (root mean square), where 0.5 was allowed and predicting no change gives 1.28. The values were 1.0 eV off, and the worst, one each of TiO₂ and ZnO, 2.5 eV. Three changes of channel on silica were 0.95 eV off, against 0.57. Six conduction edges by internal photoemission were from 0.4 eV too low to 1.4 eV too high. These figures are from before hydrogen was tethered to the anions in the melt. The channel's gap, which the barrier for electrons subtracts, is unchecked, as are the density, the permittivity and the bonds.", "properties": {}}, "caveats": ["The barriers rest on the dipoles of the film's faces, which the potential and the assumed amount of hydrogen set, and the standard errors leave that out. The potential feels no long-range field, and nothing keeps a film unpolarised. So a stack's barriers are for the film's middle, between faces whose own can differ by 2 eV. An insulator that is grown on a sheet may meet it quite differently, and its screening of the sheet's gap isn't included.", "A stack has a gap if r²SCAN gives it over 0.3 eV at its one k-point. The others are averaged in, and the mean is unsound if they are the majority.", "By our own rule, a cell is partly crystallised if its cations' strongest Bragg peak is over half a perfect crystal's. Glassy ones have 0.15 to 0.4 of it, and some lie between.", "The hybrid's gaps of these glasses can miss those of real films by about 2 eV either way. Silica's is 9.9 eV against a measured 8.9 (Afanas'ev and Stesmans, 2000).", "The quick quench leaves defects in some films, such as molecules of water, or silicon with under four anions."], "this_stack": {"electron_barrier_ev": 2.679, "hole_barrier_ev": 1.414, "r2scan_gap_at_one_k_point_ev": 1.77}, "mean_of_all_stacks": {"electron_barrier_ev": 2.938, "hole_barrier_ev": 1.156, "percent_with_a_gap": 100.0}, "partly_crystallised": false, "strongest_bragg_peak_of_the_cations": 0.293, "closest_pair_across_without_hydrogen": {"atoms": "Se–O", "angstrom": 2.91}, "hydrogens_on_no_anion": 0, "oxygens_with_two_or_more_hydrogens": 0, "quench_ps": 13.8, "structure_from_learned_potential": {"lattice_angstrom": [[11.46, 0.0, 0.0], [-5.73, 9.924, 0.0], [0.0, 0.0, 25.025]], "sites_fractional": [["Mo", 0.1661, 0.672, 0.0661], ["Se", 0.833, 0.3396, 0.9985], ["Se", 0.8308, 0.3383, 0.1302], ["Mo", 0.3322, 0.0045, 0.0657], ["Se", 0.0001, 0.6726, 0.9995], ["Se", 0.999, 0.6721, 0.1321], ["Mo", 0.1659, 0.1716, 0.0663], ["Se", 0.8328, 0.8385, 0.9999], ["Se", 0.8297, 0.8366, 0.1306], ["Mo", 0.3316, 0.5045, 0.0661], ["Se", 0.9997, 0.1717, 0.9996], ["Se", 0.9966, 0.1714, 0.1313], ["Mo", 0.4987, 0.8381, 0.0654], ["Se", 0.1664, 0.5056, 0.9996], ["Se", 0.1641, 0.5042, 0.1323], ["Mo", 0.4977, 0.3376, 0.0658], ["Se", 0.1656, 0.0054, 0.9999], ["Se", 0.1659, 0.0049, 0.132], ["Mo", 0.6641, 0.6713, 0.0652], ["Se", 0.3313, 0.338, 0.9999], ["Se", 0.3322, 0.3382, 0.1324], ["Mo", 0.8313, 0.0046, 0.0651], ["Se", 0.4974, 0.6705, 0.9993], ["Se", 0.4985, 0.6718, 0.1318], ["Mo", 0.6657, 0.1725, 0.0643], ["Se", 0.3321, 0.838, 0.9996], ["Se", 0.3329, 0.8387, 0.1318], ["Mo", 0.8339, 0.5058, 0.0655], ["Se", 0.4975, 0.1717, 0.999], ["Se", 0.4997, 0.1717, 0.1312], ["Mo", 0.9993, 0.8383, 0.0659], ["Se", 0.6667, 0.5053, 0.0006], ["Se", 0.6655, 0.5048, 0.1313], ["Mo", 0.9984, 0.3391, 0.0652], ["Se", 0.6655, 0.0043, 0.9984], ["Se", 0.6661, 0.0075, 0.1307], ["Y", 0.0997, 0.1784, 0.3384], ["Y", 0.0934, 0.7096, 0.35], ["O", 0.1238, 0.2095, 0.5573], ["O", 0.7704, 0.5263, 0.7986], ["O", 0.3746, 0.5342, 0.6869], ["Hf", 0.4726, 0.4396, 0.5016], ["O", 0.8745, 0.5205, 0.3299], ["O", 0.1269, 0.5389, 0.3693], ["Y", 0.4943, 0.4849, 0.3161], ["Y", 0.3177, 0.2151, 0.4198], ["Y", 0.9895, 0.1162, 0.4863], ["O", 0.878, 0.2482, 0.5111], ["Y", 0.0471, 0.4415, 0.2869], ["Y", 0.2131, 0.0505, 0.5557], ["O", 0.6494, 0.8954, 0.2561], ["O", 0.9443, 0.0346, 0.826], ["Y", 0.142, 0.7454, 0.7439], ["O", 0.7463, 0.3296, 0.4145], ["O", 0.3624, 0.0255, 0.61], ["Hf", 0.2998, 0.082, 0.6831], ["O", 0.2836, 0.6306, 0.5924], ["O", 0.1843, 0.9539, 0.7451], ["Y", 0.2981, 0.527, 0.4093], ["Y", 0.8074, 0.7841, 0.538], ["O", 0.6521, 0.9947, 0.8019], ["O", 0.1892, 0.7421, 0.6596], ["O", 0.8034, 0.7374, 0.4506], ["O", 0.6497, 0.6335, 0.2572], ["O", 0.238, 0.209, 0.7198], ["O", 0.3945, 0.2214, 0.5113], ["Hf", 0.3927, 0.9099, 0.4353], ["O", 0.6624, 0.2677, 0.5674], ["Y", 0.9862, 0.6729, 0.6226], ["O", 0.447, 0.0306, 0.7114], ["Hf", 0.2024, 0.415, 0.5467], ["O", 0.7293, 0.773, 0.7735], ["Y", 0.5921, 0.2328, 0.4767], ["O", 0.0976, 0.0621, 0.421], ["O", 0.7851, 0.7635, 0.8779], ["O", 0.4409, 0.7697, 0.4141], ["O", 0.6656, 0.5297, 0.6946], ["O", 0.7909, 0.1556, 0.6196], ["Hf", 0.8179, 0.4765, 0.727], ["O", 0.6183, 0.7612, 0.6753], ["O", 0.7084, 0.2709, 0.7232], ["O", 0.8971, 0.2934, 0.3451], ["O", 0.6474, 0.5395, 0.5421], ["O", 0.8611, 0.9915, 0.5645], ["Y", 0.7702, 0.0879, 0.3878], ["O", 0.0609, 0.3703, 0.6117], ["Hf", 0.656, 0.5899, 0.8305], ["O", 0.5531, 0.4447, 0.883], ["O", 0.7803, 0.9645, 0.4579], ["O", 0.6518, 0.6376, 0.3656], ["Hf", 0.7528, 0.9099, 0.828], ["O", 0.1369, 0.8146, 0.5647], ["Y", 0.4864, 0.7007, 0.7504], ["O", 0.5677, 0.3264, 0.3161], ["O", 0.2574, 0.1228, 0.3327], ["O", 0.6313, 0.1064, 0.3245], ["O", 0.2683, 0.358, 0.4766], ["Y", 0.5719, 0.1294, 0.7772], ["Hf", 0.7879, 0.7589, 0.6934], ["O", 0.9109, 0.9651, 0.6965], ["O", 0.389, 0.5999, 0.3208], ["O", 0.5204, 0.9089, 0.6032], ["Y", 0.1901, 0.5408, 0.6771], ["O", 0.0114, 0.5195, 0.7292], ["O", 0.9277, 0.9636, 0.24], ["Y", 0.4753, 0.808, 0.3203], ["O", 0.6149, 0.7799, 0.5288], ["Y", 0.5881, 0.124, 0.644], ["O", 0.0192, 0.9266, 0.5085], ["Hf", 0.6374, 0.7655, 0.4315], ["O", 0.2943, 0.6873, 0.7483], ["O", 0.6624, 0.8667, 0.3631], ["O", 0.1443, 0.0451, 0.6344], ["O", 0.1812, 0.8477, 0.4331], ["O", 0.8822, 0.0441, 0.3272], ["O", 0.4872, 0.5857, 0.4544], ["O", 0.4724, 0.263, 0.6598], ["O", 0.9561, 0.5342, 0.5521], ["O", 0.5594, 0.7359, 0.8489], ["O", 0.1416, 0.6658, 0.2665], ["O", 0.4297, 0.1029, 0.4138], ["Y", 0.9619, 0.3955, 0.4262], ["O", 0.9341, 0.6999, 0.7105], ["Y", 0.6412, 0.4335, 0.6139], ["Y", 0.4241, 0.0965, 0.3266], ["O", 0.4939, 0.529, 0.786], ["O", 0.9996, 0.2277, 0.4161], ["Y", 0.8543, 0.1203, 0.2524], ["O", 0.8267, 0.7236, 0.6173], ["O", 0.3031, 0.3611, 0.367], ["O", 0.3389, 0.8353, 0.5104], ["O", 0.3355, 0.8774, 0.3472], ["O", 0.5513, 0.389, 0.4382], ["O", 0.471, 0.2509, 0.7894], ["Y", 0.4959, 0.6818, 0.6039], ["O", 0.8311, 0.4541, 0.642], ["Y", 0.7943, 0.8204, 0.307], ["Hf", 0.7448, 0.3203, 0.316], ["Hf", 0.318, 0.8334, 0.5927], ["O", 0.9658, 0.6206, 0.4342], ["O", 0.3886, 0.4703, 0.571], ["Y", 0.978, 0.1172, 0.6268], ["Y", 0.1142, 0.6748, 0.4983], ["O", 0.1547, 0.5066, 0.4851], ["O", 0.0691, 0.2735, 0.267], ["Hf", 0.873, 0.3395, 0.5794], ["Y", 0.6833, 0.9991, 0.5375], ["Y", 0.7591, 0.5405, 0.4026], ["O", 0.9606, 0.8076, 0.3539], ["Y", 0.4388, 0.3905, 0.7215], ["O", 0.5842, 0.0368, 0.4656], ["O", 0.8348, 0.3122, 0.2489], ["Hf", 0.0124, 0.8636, 0.431], ["Y", 0.0627, 0.0459, 0.7582], ["H", 0.6312, 0.8452, 0.2233], ["H", 0.9853, 0.9581, 0.2135], ["H", 0.125, 0.6983, 0.2336], ["H", 0.6575, 0.6209, 0.2196], ["H", 0.5031, 0.7175, 0.8798], ["H", 0.472, 0.2953, 0.8226], ["H", 0.5853, 0.4212, 0.9143], ["H", 0.8778, 0.7902, 0.8845]]}, "structure_after_r2scan": {"lattice_angstrom": [[11.46, 0.0, 0.0], [-5.73, 9.924, 0.0], [0.0, 0.0, 25.025]], "sites_fractional": [["Mo", 0.1013, 0.6699, 0.0685], ["Se", 0.7684, 0.3377, 0.0007], ["Se", 0.7663, 0.3371, 0.1339], ["Mo", 0.2686, 0.0033, 0.0676], ["Se", 0.9355, 0.6706, 0.0016], ["Se", 0.934, 0.6699, 0.1348], ["Mo", 0.1019, 0.1703, 0.0683], ["Se", 0.7673, 0.8368, 0.0013], ["Se", 0.7665, 0.8349, 0.1339], ["Mo", 0.2675, 0.5026, 0.0683], ["Se", 0.9345, 0.1699, 0.002], ["Se", 0.9339, 0.1701, 0.1339], ["Mo", 0.4344, 0.8364, 0.0679], ["Se", 0.1009, 0.5032, 0.002], ["Se", 0.1002, 0.502, 0.135], ["Mo", 0.4338, 0.3361, 0.0677], ["Se", 0.101, 0.0035, 0.0015], ["Se", 0.1024, 0.0028, 0.1339], ["Mo", 0.6004, 0.6701, 0.0676], ["Se", 0.2675, 0.3365, 0.0015], ["Se", 0.2686, 0.3366, 0.1349], ["Mo", 0.7671, 0.0024, 0.068], ["Se", 0.4334, 0.6693, 0.0014], ["Se", 0.4344, 0.67, 0.1347], ["Mo", 0.6014, 0.1711, 0.0669], ["Se", 0.2675, 0.8357, 0.0016], ["Se", 0.2687, 0.8372, 0.1345], ["Mo", 0.7683, 0.5036, 0.0676], ["Se", 0.4341, 0.1703, 0.0008], ["Se", 0.4353, 0.17, 0.1341], ["Mo", 0.934, 0.8366, 0.068], ["Se", 0.601, 0.504, 0.002], ["Se", 0.6009, 0.5024, 0.1338], ["Mo", 0.9333, 0.3369, 0.0681], ["Se", 0.6012, 0.0028, 0.0012], ["Se", 0.6008, 0.0052, 0.1339], ["Y", 0.1153, 0.1674, 0.3411], ["Y", 0.099, 0.7096, 0.3482], ["O", 0.14, 0.2069, 0.5579], ["O", 0.7972, 0.5274, 0.7979], ["O", 0.3926, 0.5293, 0.689], ["Hf", 0.4891, 0.435, 0.5028], ["O", 0.8891, 0.5426, 0.332], ["O", 0.1514, 0.5559, 0.3766], ["Y", 0.4971, 0.4732, 0.3157], ["Y", 0.3389, 0.2144, 0.4192], ["Y", 0.0082, 0.117, 0.4853], ["O", 0.894, 0.2452, 0.5103], ["Y", 0.1313, 0.4582, 0.2944], ["Y", 0.2285, 0.048, 0.5548], ["O", 0.6557, 0.9006, 0.2582], ["O", 0.9642, 0.0292, 0.8251], ["Y", 0.162, 0.7441, 0.7423], ["O", 0.7699, 0.3377, 0.4176], ["O", 0.3792, 0.0223, 0.6083], ["Hf", 0.3189, 0.08, 0.6814], ["O", 0.3042, 0.629, 0.5919], ["O", 0.2021, 0.951, 0.7433], ["Y", 0.3096, 0.5214, 0.4187], ["Y", 0.8235, 0.7813, 0.5361], ["O", 0.6711, 0.9869, 0.799], ["O", 0.2078, 0.7402, 0.6576], ["O", 0.8131, 0.74, 0.4472], ["O", 0.649, 0.6366, 0.2591], ["O", 0.2599, 0.2066, 0.7198], ["O", 0.4117, 0.2176, 0.5109], ["Hf", 0.4093, 0.9085, 0.431], ["O", 0.6806, 0.2676, 0.5667], ["Y", 0.0046, 0.6711, 0.6205], ["O", 0.4656, 0.0296, 0.7102], ["Hf", 0.2216, 0.4136, 0.5494], ["O", 0.7508, 0.7665, 0.773], ["Y", 0.6102, 0.2311, 0.4761], ["O", 0.121, 0.0654, 0.4217], ["O", 0.8096, 0.7628, 0.8782], ["O", 0.4464, 0.7551, 0.4124], ["O", 0.6857, 0.5257, 0.6949], ["O", 0.8079, 0.1531, 0.6174], ["Hf", 0.8386, 0.4741, 0.7254], ["O", 0.6358, 0.7558, 0.6756], ["O", 0.7291, 0.2687, 0.7214], ["O", 0.9338, 0.3201, 0.3409], ["O", 0.6679, 0.5364, 0.5395], ["O", 0.8782, 0.9883, 0.5634], ["Y", 0.7854, 0.0938, 0.3879], ["O", 0.0783, 0.3698, 0.6122], ["Hf", 0.6821, 0.5879, 0.8301], ["O", 0.5908, 0.4405, 0.8841], ["O", 0.7983, 0.9674, 0.4568], ["O", 0.6476, 0.6348, 0.3652], ["Hf", 0.7733, 0.9044, 0.8266], ["O", 0.1537, 0.8122, 0.5626], ["Y", 0.5051, 0.6955, 0.7506], ["O", 0.5999, 0.3431, 0.3145], ["O", 0.2954, 0.1411, 0.3304], ["O", 0.6764, 0.1353, 0.3184], ["O", 0.2844, 0.3559, 0.479], ["Y", 0.5937, 0.1246, 0.7753], ["Hf", 0.8074, 0.7555, 0.6923], ["O", 0.9287, 0.9613, 0.6954], ["O", 0.366, 0.5732, 0.3064], ["O", 0.5379, 0.907, 0.6016], ["Y", 0.2102, 0.5395, 0.6771], ["O", 0.0321, 0.5176, 0.7278], ["O", 0.9113, 0.9576, 0.2324], ["Y", 0.4779, 0.7864, 0.3186], ["O", 0.6326, 0.7814, 0.527], ["Y", 0.6052, 0.1223, 0.6421], ["O", 0.0338, 0.9228, 0.5066], ["Hf", 0.6471, 0.7675, 0.4322], ["O", 0.3153, 0.6873, 0.7474], ["O", 0.6693, 0.8714, 0.3634], ["O", 0.1605, 0.0414, 0.634], ["O", 0.2015, 0.8512, 0.4279], ["O", 0.897, 0.046, 0.3292], ["O", 0.504, 0.5842, 0.4578], ["O", 0.492, 0.2611, 0.6587], ["O", 0.9748, 0.5332, 0.5493], ["O", 0.5825, 0.7333, 0.8501], ["O", 0.1573, 0.6594, 0.268], ["O", 0.4532, 0.1054, 0.4117], ["Y", 0.9796, 0.3961, 0.4275], ["O", 0.9539, 0.6975, 0.7082], ["Y", 0.6607, 0.4345, 0.6132], ["Y", 0.4635, 0.1123, 0.3245], ["O", 0.517, 0.5253, 0.7876], ["O", 0.013, 0.2284, 0.4145], ["Y", 0.8659, 0.1353, 0.2584], ["O", 0.839, 0.7157, 0.6157], ["O", 0.3093, 0.3621, 0.369], ["O", 0.3553, 0.8353, 0.5075], ["O", 0.3732, 0.8904, 0.3438], ["O", 0.5613, 0.3845, 0.4365], ["O", 0.5001, 0.2519, 0.7896], ["Y", 0.5172, 0.6845, 0.6031], ["O", 0.8513, 0.4531, 0.6405], ["Y", 0.8009, 0.8252, 0.3072], ["Hf", 0.787, 0.3475, 0.308], ["Hf", 0.3357, 0.8312, 0.5901], ["O", 0.9776, 0.6413, 0.434], ["O", 0.4097, 0.4688, 0.5729], ["Y", 0.9923, 0.1141, 0.6263], ["Y", 0.1317, 0.6776, 0.4951], ["O", 0.1693, 0.5031, 0.4882], ["O", 0.0886, 0.2625, 0.2682], ["Hf", 0.8912, 0.3394, 0.5784], ["Y", 0.7042, 0.002, 0.5362], ["Y", 0.7646, 0.5392, 0.4024], ["O", 0.9809, 0.8287, 0.3505], ["Y", 0.4608, 0.3875, 0.7221], ["O", 0.6025, 0.0337, 0.4618], ["O", 0.8638, 0.329, 0.241], ["Hf", 0.0241, 0.8595, 0.4295], ["Y", 0.0826, 0.0443, 0.7566], ["H", 0.6452, 0.8656, 0.2224], ["H", 0.007, 0.9991, 0.2275], ["H", 0.1274, 0.6766, 0.2346], ["H", 0.6423, 0.6377, 0.2208], ["H", 0.5246, 0.7082, 0.8807], ["H", 0.5006, 0.2947, 0.8231], ["H", 0.6339, 0.4005, 0.9038], ["H", 0.903, 0.7919, 0.8847]]}, "definitions": "The barrier for holes is the channel's valence edge less the insulator's, and that for electrons is the insulator's conduction edge less the channel's. By our own rule, the glass's valence edge passes over one filled level for every 20 anions, which in oxides usually puts it 0.2 to 0.7 eV under the highest, and with nitrogen can put it further. Its conduction edge passes over up to as many empty levels that are spread over fewer than ten atoms.", "run_times": ["r²SCAN and HSE06 on the channel in our DFT code, 2 runs (3 to 12 atoms): 10 to 58 s each on 16 vCPUs (AMD EPYC).", "melt, quench and vibrations of the glass with PET-MAD, 6 runs (98 atoms): 1,055 to 2,148 s each on 4 vCPUs (AMD EPYC, Intel Xeon).", "r²SCAN relaxation of the glass in our DFT code, 6 runs (98 atoms): 150 to 453 s each on 16 vCPUs (AMD EPYC, Intel Xeon).", "levels of the glass in our DFT code, once with HSE06 and twice with dielectric-dependent PBE0, 6 runs (98 atoms): 297 to 705 s each on 16 vCPUs (AMD EPYC, Intel Xeon).", "melt and quench of the film with PET-MAD, 16 runs (126 atoms): 687 to 2,467 s each on 4 vCPUs (AMD EPYC, Intel Xeon).", "relaxation of the sheet on the film with PET-MAD and D3, 16 runs (162 atoms): 299 to 613 s each on 4 vCPUs (AMD EPYC, Intel Xeon).", "r²SCAN+rVV10 relaxation of the stack in our DFT code, 16 runs (162 atoms): 86 to 252 s each on 16 vCPUs (AMD EPYC, Intel Xeon)."]}